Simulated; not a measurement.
{"property": "XPS core-level shifts at a defect", "host": "zinc-blende AlAs", "formula": "AlAs", "space_group": "F-43m", "defect": "Sc on a site of Al", "symbol": "Sc_Al(0)", "charge": 0, "series": ["Core-level shifts of the host's atoms around a guest on a site of Al in zinc-blende AlAs"], "method": "Every value is calculated by DFT, and not measured, in the plane-wave PAW program VASP 6.6.1. The cell has 216 sites, on a lattice from r²SCAN in our DFT code, with one mean-value k-point, a cutoff of 320 eV and the PAW files Al_GW, As_GW and Sc_sv. The start is the lowest state of this charge in an earlier search of many sites, shapes and spins, in r²SCAN and HSE06. Its relaxation is in the meta-GGA r²SCAN, as a closed shell. That state's bonds, charges and core levels are used to choose at most three atoms, within 5.5 Å of the defect. On that structure, r²SCAN, the screened hybrid HSE06 and the GGA PBEsol give each one's binding energy as the difference of two total energies (ΔSCF), without and with a whole core hole. Its electron leaves the cell, the valence electrons relax, and the atoms and the other core electrons are held. The hole has no spin, and there is no spin–orbit coupling. Such an energy holds a constant of the PAW file, so only its shift is given, from a reference in the same supercell. Our own code aligns each cell with the perfect one by its far atoms' core levels, and takes out the potential of a charged defect's images, as Kumagai and Oba's point charges (Phys. Rev. B 89, 195205) in the crystal's calculated static permittivity. Bader charges are from critic2, with the smooth valence density summed in the whole density's basins, so they can differ from all-electron ones. The warm-ups start from neutral atoms' density, which in a charged cell draws a harmless warning from VASP's mixer (BRMIX).", "definitions": "A positive shift is to a higher binding energy. It's that between two peaks of one sample, with one Fermi level, in the limit of few defects. A defect that moves the Fermi level also moves all the peaks together, which isn't counted. A charged defect's own potential is counted, with no screening by free carriers or by a nearby defect of the other sign. The initial-state part is from the Kohn–Sham core level in the ground state, and the screening part is the rest, which is negative where the electrons screen the hole better than at the reference. The final state is the one that an SCF with a closed shell reached, and there are no satellites, widths or intensities. Few atoms lie beside a dilute defect, so a shift doesn't show that its peak could be seen. A small v is a vacancy.", "lab_check": "This method missed its lab check, whose mark was a mean miss of 25%. On 36 shifts of a host's atom with one or two known bonds changed, r²SCAN's mean miss was 0.63 eV, or 56% of the measured shifts' mean size (59% in HSE06 and 52% in PBEsol). Of the 34 that were measured at 0.3 eV or more, it gave 33 the right sign and 1 almost no shift, but it gave the smaller shift of Si–H in silicon the wrong sign. All are lines of O, C, Si, Ge or As, so no metal's line was checked, and none was measured at a lone defect in a bulk crystal. They are of the same bond at a surface, at an interface or in a film, where its strain, screening and charge differ. Our shift was too large in 13 of the 14 where our defect was charged (mostly O–H), and too small in 15 of the 22 where it was neutral. On 6 shifts between two forms of a guest, mostly in heavily doped or implanted samples, r²SCAN's mean miss was 2.55 eV (89%), with every sign right. Most of that miss is from two shifts in SiO₂ between forms of opposite charge, which it made about 2.5 times too large.", "known_error": "In our tests in r²SCAN, a cell about twice as large moved 35 shifts at 16 charged defects by a mean 0.02 eV (1.5% of their mean size) and at most 0.08, and 12 shifts at 6 neutral ones by a mean 0.04 eV (6%) and at most 0.15, at a deep defect in silicon. A cutoff of 600 eV with harder PAW files for the light elements moved 20 shifts by a mean 0.01 eV (0.7%). Like atoms' core levels in the perfect cells differ by up to 0.04 eV, and mostly by under 0.01, so a shift of under 0.1 eV means little. Searching 47 defects again, with three times the random moves, found a state that was over 0.1 eV lower at 5 of their 154 stable charges (3%), all in oxides.", "notes": ["Sc's own line isn't given, as this defect is the reference for Sc's other forms in this crystal.", "With one k-point, atoms that should be alike beside a deep defect in silicon can differ in their places and shifts, and the most shifted of them is the one given. This host has shown the same error.", "This PAW file for As freezes the shallow 3d shell that holds the hole, which can put its shifts off, above all beside O or F. ", "In our tests on a few gas molecules, the frozen core of this PAW file for Al put two Al 2p shifts a mean 0.15 eV (12%) off all-electron ΔSCF's in PySCF."], "lines": [{"line": "As 3d", "atom": "As4", "which": "the As whose bonds the defect changes most, or one of several such, which is on or near a site of its own, 2.6 Å from the nearest part of the defect", "neighbours_in_r²SCAN": "3 Al at 2.44 to 2.45 Å and 1 Sc at 2.60 Å", "Bader_charge_in_r²SCAN_e": -1.92, "against": "the line of As in the perfect crystal", "shift_eV": {"r²SCAN": -0.23, "HSE06": -0.22, "PBEsol": -0.22}, "agreement_between_methods": "The three methods agree on the sign. They span 0.01 eV, or 4% of their mean size.", "parts_in_r²SCAN_eV": {"initial_state": -0.25, "screening": 0.02}, "alignment_and_images_included_in_r²SCAN_eV": 0.01, "reference_sites_in_r²SCAN": [{"neighbours": "4 Al at 2.46 Å", "Bader_charge_e": -1.99}]}, {"line": "Al 2p", "atom": "Al6", "which": "of the Al at and around the defect, the one with the largest initial-state shift, which is on or near a site of its own, 4.1 Å from the nearest part of the defect", "neighbours_in_r²SCAN": "4 As at 2.45 to 2.46 Å", "Bader_charge_in_r²SCAN_e": 1.99, "against": "the line of Al in the perfect crystal", "shift_eV": {"r²SCAN": 0.01, "HSE06": 0.01, "PBEsol": 0.01}, "agreement_between_methods": "The three methods agree that it's within 0.1 eV of zero. They span 0.00 eV.", "parts_in_r²SCAN_eV": {"initial_state": 0.02, "screening": -0.01}, "alignment_and_images_included_in_r²SCAN_eV": 0.01, "reference_sites_in_r²SCAN": [{"neighbours": "4 As at 2.46 Å", "Bader_charge_e": 1.99}]}], "structure_in_r²SCAN": {"shape": "One Sc lies on a 4-fold site of Al, with 4 As at 2.60 Å.", "largest_force_eV_per_Å": 0.03, "triplet_above_the_closed_shell_at_this_structure_and_k_point_eV": 2.08, "nearest_and_most_shifted_atoms": {"columns": "atom, x, y and z (Å from the defect's middle), Bader charge (e), and initial-state shift (eV; Al 2p and As 3d) from its own site in the perfect crystal, or for one of the defect's own atoms from its reference", "rows": ["Sc1 0.000 0.000 0.000 +1.63 –", "As2 1.498 -1.498 -1.504 -1.91 -0.24", "As3 1.500 1.505 1.499 -1.91 -0.24", "As4 -1.505 1.502 -1.500 -1.92 -0.25", "As5 -1.506 -1.499 1.503 -1.91 -0.24", "Al6 2.865 -2.866 -0.006 +1.99 +0.02", "Al7 2.865 -0.001 -2.870 +1.99 +0.01", "Al8 -0.007 -2.867 2.869 +1.99 +0.02", "Al9 0.002 -2.867 -2.869 +1.99 +0.01", "Al10 2.867 0.008 2.869 +2.00 +0.01", "Al11 -0.010 2.870 -2.867 +1.99 +0.01", "Al12 2.866 2.872 0.003 +1.99 +0.01", "Al13 -2.872 -2.867 0.005 +1.99 +0.01", "Al14 -2.871 -0.002 2.869 +1.99 +0.01", "Al15 0.003 2.871 2.869 +1.99 +0.01", "Al16 -2.872 0.006 -2.869 +1.99 +0.01", "As17 4.257 -1.418 1.420 -1.99 +0.02", "As18 1.417 -4.257 1.420 -1.99 +0.02", "As19 1.418 -1.417 4.259 -1.99 +0.02", "As20 -1.422 1.423 4.260 -1.99 +0.02"]}, "primitive_cell_Å": ["2.8394 -2.8394 0.0000", "-2.8394 0.0000 -2.8393", "2.8394 2.8394 0.0000"], "supercell_matrix": [[-3, -6, -3], [-3, 0, 3], [-3, 0, -3]], "nearest_image_Å": 17}, "run_times": ["r²SCAN relaxation in VASP, with core levels and a triplet's single point (216 atoms): 506 s on 16 vCPUs (AMD EPYC).", "r²SCAN relaxation of the perfect cell in VASP, with core levels (216 atoms): 472 s on 16 vCPUs (AMD EPYC).", "r²SCAN single point in VASP, and its Bader charges in critic2, 2 runs (216 atoms): 317 to 343 s each on 16 vCPUs (AMD EPYC, Intel Xeon).", "r²SCAN single points without a core hole and with each, in VASP, from a semilocal warm-up, 3 runs (216 atoms): 641 to 1,354 s each on 16 vCPUs (AMD EPYC).", "HSE06 single point without a core hole, in VASP, from a semilocal warm-up, 2 runs (216 atoms): 947 to 1,526 s each on 16 vCPUs (AMD EPYC).", "HSE06 single point with a core hole, in VASP, from a semilocal warm-up, 4 runs (216 atoms): 1,347 to 1,848 s each on 16 vCPUs (AMD EPYC, Intel Xeon).", "PBEsol single points without a core hole and with each, in VASP, from a semilocal warm-up, 3 runs (216 atoms): 235 to 402 s each on 16 vCPUs (AMD EPYC).", "PBEsol single point without a core hole, in VASP, from a semilocal warm-up (216 atoms): 310 s on 16 vCPUs (AMD EPYC)."]}